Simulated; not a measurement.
{"material": "amorphous SiO₂/largely crystalline HfO₂ with an oxide layer of 75% Pr and 25% Ba", "family": "dipole layers between amorphous silica and largely crystalline hafnia", "design": {"dopant": "Ba", "codopant": "Pr", "share": 75}, "added_cations_1e14_per_cm2": {"Ba": 1.81, "Pr": 5.44}, "method": "Learned potentials made this structure. NEP89 quenched the two films, and PET-MAD relaxed them, and then, with every mass set to 25 u, melted the middle of the stack at 5000 K, held it at 3200 K for 4.5 ps, cooled it to 1400 K in 9 ps and then to 100 K, and relaxed it. r²SCAN in our DFT code at 500 eV (PAW, Γ point, dipole correction) then relaxed it for up to 12 steps, towards 0.12 eV/Å. Atoms tagged 0 stayed where the potentials put them, and those tagged 2 moved as one body. The undoped stacks' and crystalline oxides' values were calculated beforehand in our DFT code, with the same PAW files. A threshold shift is the vacuum step of a blank, which is the same stack with a layer of HfO₂, less this stack's. The learned potential is poor for open 4f shells, so it melted La in place of Pr, and only the DFT relaxation tells the two apart. There Pr is trivalent, with its 4f electrons held in the core, so their levels are left out of the gap.", "check_against_measurements": "This method missed its check: for six elements, differences between mean shifts were 0.32 V off, where 0.25 was allowed and predicting no change gives 0.44. That supports a large change's direction, and not its size. The other quantities are unchecked. No measured shift was compared for Ba. No measured shift was compared for Pr.", "limits": "There is no silicon channel, gate metal or fixed charge, and the layer was put at the interface by hand. The potentials have no explicit long-range electrostatics. PET-MAD's energies favour large dipoles more than r²SCAN's do, so it probably exaggerates differences between layers. The slab's free faces can set its gap. The melt's height is fixed by an assumed volume for each oxide, which the added thickness mostly repeats.", "note": "This is one small glass. Its step scatters from glass to glass by 0.6 to 1.2 V, depending on the layer, so only the mean of many is a prediction. A state's shares are as our DFT code divides it among the atoms, and another division would give other shares.", "caution": "Some of these results are doubtful; see the notes after them.", "zero_of_the_shifts": "The blank only adds HfO₂ to HfO₂, which should shift nothing, yet its vacuum step lies 0.26 ± 0.05 V from that of the stack with no layer, for an unknown cause. So the zero of these shifts is unsure by about that much, and those from the blank were mostly more negative than the measured ones.", "threshold_shift_of_all_cells_V": {"mean": -0.905, "standard_error": 0.081, "cells": 128, "mean_from_the_stack_with_no_layer": -0.641}, "r2SCAN": {"vacuum_step_hafnia_less_silica_eV": -1.167, "slab_gap_eV": 4.012, "highest_filled_state_shares": {"Si": 0.04, "O": 0.94, "Hf": 0.0, "Pr": 0.01, "Ba": 0.0}, "lowest_empty_state_shares": {"Si": 0.02, "O": 0.5, "Hf": 0.4, "Pr": 0.08, "Ba": 0.01}, "threshold_shift_V": -0.612, "largest_force_left_eV_per_angstrom": 0.115, "dopants": {"Ba": {"effective_coordination_number": 4.58, "oxygen_bond_angstrom": 2.712, "share_of_its_oxygens_on_Si": 0.8, "share_of_its_oxygens_on_Hf": 0.3}, "Pr": {"effective_coordination_number": 6.0, "oxygen_bond_angstrom": 2.432, "share_of_its_oxygens_on_Si": 0.55, "share_of_its_oxygens_on_Hf": 0.55}}, "Si_O_Si_bridges": 40, "oxygens_on_one_Si": 16, "O_O_bonds": 0}, "structure_from_the_learned_potentials": {"cell_angstrom": [10.5, 10.5, 30.0], "elements": "Si O O Si O O O O O O O O O O Si O O O O Si O Si O Si O O O Si O O Si O Si Si O O O O O Si O O Si Si Si Si Si O O O O O O Si Si O O O Si Si Si Si O O O O O O Si Si O O O O O Hf O O Hf Hf O O O Hf Hf O Hf O Hf O O Hf O O O O O O O O O O Hf Hf O Hf O Hf Hf Hf O O Hf O O O O O O O O Hf O O O O O O Hf O O Hf O Hf Hf O Hf O Hf Hf Hf O O O Pr O O Pr O O O O O Ba O O Pr Ba Pr O O Pr Pr", "tags": "0110000011001011011111110101001001100110111010111110011011000011000001101222211212122212221112222212212111211111211122111211212112221111222121221111111111111111111", "positions_angstrom": [[5.218, 5.362, 8.183], [0.604, 7.198, 13.581], [8.215, 3.799, 9.556], [4.324, 3.213, 6.294], [1.137, 1.319, 6.11], [6.629, 0.207, 6.313], [0.399, 10.289, 8.264], [4.559, 6.758, 7.624], [2.91, 6.205, 14.578], [4.128, 9.898, 11.059], [2.836, 3.386, 5.652], [2.194, 7.564, 6.84], [0.668, 9.197, 10.504], [7.838, 1.337, 8.43], [1.524, 2.889, 9.591], [9.537, 6.087, 10.263], [4.456, 1.588, 6.423], [10.095, 0.699, 12.141], [6.398, 9.478, 9.976], [9.186, 9.917, 17.039], [5.456, 5.457, 9.742], [4.756, 9.612, 9.602], [3.044, 7.829, 12.537], [7.635, 6.242, 15.171], [0.028, 6.51, 5.692], [9.195, 10.068, 18.754], [10.154, 7.907, 7.845], [2.064, 6.673, 13.266], [5.563, 3.87, 5.418], [4.366, 4.037, 7.717], [0.86, 0.184, 11.266], [4.326, 9.26, 6.472], [7.028, 4.199, 6.12], [9.51, 4.815, 9.313], [1.914, 5.278, 12.364], [3.38, 8.829, 8.836], [7.637, 2.713, 6.328], [8.853, 9.489, 9.521], [7.933, 6.693, 16.72], [1.472, 2.885, 6.389], [3.203, 3.026, 13.122], [7.622, 1.205, 10.817], [7.65, 0.073, 9.604], [0.607, 7.782, 6.522], [3.054, 4.146, 11.966], [0.201, 0.11, 6.643], [9.512, 1.977, 13.024], [0.129, 2.568, 14.043], [2.734, 3.546, 10.479], [7.682, 7.395, 14.082], [4.222, 9.835, 13.704], [1.792, 2.91, 7.98], [9.182, 0.542, 6.332], [5.872, 4.971, 11.234], [7.844, 2.856, 10.806], [9.522, 5.233, 7.741], [8.156, 1.686, 13.871], [1.317, 1.39, 10.263], [10.381, 8.952, 9.077], [7.81, 1.194, 6.828], [5.103, 0.162, 6.864], [3.623, 8.076, 7.411], [0.237, 3.821, 9.743], [9.005, 3.137, 11.929], [5.194, 0.178, 8.472], [0.514, 9.245, 5.808], [6.644, 5.122, 7.415], [0.252, 3.848, 5.916], [9.777, 5.136, 6.154], [3.34, 9.432, 12.421], [6.34, 3.348, 11.273], [8.309, 4.967, 5.432], [0.101, 1.861, 20.679], [5.458, 8.454, 22.757], [5.459, 5.735, 22.573], [1.961, 6.989, 24.154], [1.96, 5.736, 22.573], [2.031, 4.368, 18.98], [8.672, 5.891, 20.515], [5.456, 1.734, 24.146], [7.249, 9.869, 20.851], [3.706, 0.441, 24.511], [7.679, 9.551, 16.745], [7.207, 9.572, 23.043], [0.208, 4.327, 23.06], [1.955, 3.209, 22.764], [5.59, 5.16, 17.149], [7.204, 2.881, 24.58], [8.955, 1.734, 24.148], [8.958, 3.212, 22.767], [6.744, 5.664, 18.803], [3.363, 2.954, 18.238], [3.745, 4.562, 16.852], [7.207, 8.136, 24.576], [1.951, 0.485, 22.559], [8.962, 5.74, 22.579], [8.954, 0.487, 22.56], [1.96, 8.456, 22.756], [6.097, 5.621, 15.215], [0.206, 2.88, 24.582], [5.456, 0.483, 22.558], [3.132, 2.108, 16.416], [3.708, 4.324, 23.053], [2.026, 0.682, 20.352], [7.264, 4.346, 20.933], [5.488, 5.598, 20.464], [3.709, 8.137, 24.575], [2.2, 5.728, 20.403], [7.306, 3.447, 18.982], [0.2, 3.296, 19.198], [5.103, 7.189, 17.339], [5.174, 3.863, 18.937], [5.459, 6.988, 24.155], [4.004, 6.853, 19.874], [3.725, 4.58, 21.024], [9.41, 7.296, 19.294], [7.204, 0.439, 24.515], [3.711, 5.692, 24.528], [3.614, 9.87, 21.0], [9.865, 0.647, 16.303], [3.871, 1.627, 19.822], [3.709, 9.572, 23.039], [3.182, 8.642, 16.468], [0.25, 4.825, 20.834], [7.209, 5.693, 24.533], [1.641, 7.178, 18.98], [8.959, 8.458, 22.765], [0.264, 9.752, 20.864], [8.797, 0.792, 20.354], [5.458, 3.208, 22.761], [0.216, 5.693, 24.536], [1.954, 1.734, 24.147], [7.039, 6.995, 20.816], [5.368, 0.319, 20.416], [3.572, 8.321, 18.376], [0.32, 3.904, 16.899], [0.21, 9.574, 23.041], [0.203, 0.439, 24.516], [8.961, 6.991, 24.161], [0.336, 8.738, 19.133], [7.208, 4.326, 23.058], [2.072, 9.786, 18.825], [3.706, 2.882, 24.576], [0.213, 8.137, 24.575], [4.7, 7.718, 15.002], [6.911, 1.722, 20.046], [1.978, 10.325, 12.409], [8.935, 2.749, 15.919], [4.453, 4.968, 12.008], [7.0, 5.813, 11.906], [8.852, 5.154, 14.917], [9.087, 4.673, 18.871], [6.936, 3.529, 17.0], [1.771, 0.045, 15.604], [8.966, 2.199, 18.705], [10.338, 8.697, 17.065], [2.194, 3.819, 15.154], [5.577, 1.614, 13.272], [7.079, 8.185, 18.562], [1.621, 1.9, 18.703], [5.127, 9.548, 18.846], [9.159, 6.227, 12.522], [10.116, 6.131, 17.042]]}, "structure_after_r2SCAN": {"cell_angstrom": [10.5, 10.5, 30.0], "elements": "Si O O Si O O O O O O O O O O Si O O O O Si O Si O Si O O O Si O O Si O Si Si O O O O O Si O O Si Si Si Si Si O O O O O O Si Si O O O Si Si Si Si O O O O O O Si Si O O O O O Hf O O Hf Hf O O O Hf Hf O Hf O Hf O O Hf O O O O O O O O O O Hf Hf O Hf O Hf Hf Hf O O Hf O O O O O O O O Hf O O O O O O Hf O O Hf O Hf Hf O Hf O Hf Hf Hf O O O Pr O O Pr O O O O O Ba O O Pr Ba Pr O O Pr Pr", "tags": "0110000011001011011111110101001001100110111010111110011011000011000001101222211212122212221112222212212111211111211122111211212112221111222121221111111111111111111", "positions_angstrom": [[5.218, 5.362, 8.183], [0.513, 7.182, 13.434], [8.164, 3.804, 9.532], [4.324, 3.213, 6.294], [1.137, 1.319, 6.11], [6.629, 0.207, 6.313], [0.399, 10.289, 8.264], [4.559, 6.758, 7.624], [2.744, 6.082, 14.493], [4.115, 9.853, 11.058], [2.836, 3.386, 5.652], [2.194, 7.564, 6.84], [0.676, 9.176, 10.488], [7.838, 1.337, 8.43], [1.493, 2.864, 9.576], [9.522, 6.072, 10.25], [4.456, 1.588, 6.423], [10.047, 0.664, 12.084], [6.389, 9.459, 9.969], [8.954, 9.754, 16.845], [5.407, 5.456, 9.742], [4.753, 9.599, 9.596], [2.976, 7.746, 12.477], [7.492, 6.18, 15.058], [0.028, 6.51, 5.692], [8.976, 9.897, 18.564], [10.154, 7.907, 7.845], [1.953, 6.588, 13.164], [5.563, 3.87, 5.418], [4.366, 4.037, 7.717], [0.84, 0.164, 11.245], [4.326, 9.26, 6.472], [7.028, 4.199, 6.12], [9.483, 4.796, 9.312], [1.821, 5.195, 12.272], [3.38, 8.829, 8.836], [7.637, 2.713, 6.328], [8.852, 9.497, 9.508], [7.743, 6.583, 16.62], [1.472, 2.885, 6.389], [3.128, 2.938, 13.038], [7.566, 1.195, 10.801], [7.636, 0.064, 9.598], [0.607, 7.782, 6.522], [2.999, 4.086, 11.915], [0.201, 0.11, 6.643], [9.436, 1.934, 12.954], [0.044, 2.518, 13.984], [2.723, 3.522, 10.416], [7.573, 7.364, 14.004], [4.166, 9.702, 13.681], [1.792, 2.91, 7.98], [9.182, 0.542, 6.332], [5.792, 4.917, 11.222], [7.775, 2.851, 10.77], [9.522, 5.233, 7.741], [8.083, 1.618, 13.788], [1.31, 1.367, 10.253], [10.381, 8.952, 9.077], [7.81, 1.194, 6.828], [5.103, 0.162, 6.864], [3.623, 8.076, 7.411], [0.185, 3.765, 9.722], [8.944, 3.119, 11.889], [5.194, 0.178, 8.472], [0.514, 9.245, 5.808], [6.644, 5.122, 7.415], [0.252, 3.848, 5.916], [9.777, 5.136, 6.154], [3.286, 9.351, 12.383], [6.252, 3.299, 11.214], [8.309, 4.967, 5.432], [-0.11, 1.683, 20.506], [5.249, 8.268, 22.566], [5.251, 5.549, 22.382], [1.753, 6.803, 23.964], [1.752, 5.55, 22.382], [1.836, 4.214, 18.803], [8.446, 5.729, 20.331], [5.247, 1.548, 23.955], [7.052, 9.689, 20.651], [3.498, 0.255, 24.32], [7.443, 9.408, 16.565], [6.998, 9.385, 22.852], [-0.0, 4.14, 22.87], [1.747, 3.023, 22.573], [5.434, 5.02, 16.974], [6.996, 2.695, 24.389], [8.746, 1.548, 23.958], [8.749, 3.026, 22.577], [6.575, 5.499, 18.646], [3.181, 2.801, 18.071], [3.598, 4.401, 16.696], [6.998, 7.949, 24.386], [1.743, 0.299, 22.369], [8.753, 5.554, 22.388], [8.746, 0.301, 22.369], [1.751, 8.27, 22.566], [5.954, 5.552, 15.061], [-0.003, 2.694, 24.391], [5.248, 0.297, 22.368], [2.942, 1.944, 16.271], [3.499, 4.138, 22.862], [1.837, 0.501, 20.17], [7.064, 4.161, 20.748], [5.273, 5.417, 20.283], [3.501, 7.951, 24.384], [1.995, 5.556, 20.217], [7.111, 3.274, 18.798], [0.014, 3.125, 19.046], [4.93, 7.043, 17.2], [5.004, 3.708, 18.764], [5.25, 6.801, 23.965], [3.789, 6.663, 19.687], [3.515, 4.397, 20.835], [9.207, 7.144, 19.146], [6.996, 0.253, 24.325], [3.503, 5.506, 24.337], [3.411, 9.687, 20.809], [9.653, 0.502, 16.155], [3.686, 1.448, 19.638], [3.5, 9.386, 22.848], [2.981, 8.485, 16.328], [0.049, 4.635, 20.658], [7.0, 5.506, 24.342], [1.411, 7.003, 18.787], [8.75, 8.272, 22.574], [0.058, 9.571, 20.672], [8.593, 0.613, 20.162], [5.25, 3.022, 22.57], [0.007, 5.507, 24.345], [1.746, 1.548, 23.956], [6.815, 6.821, 20.65], [5.171, 0.147, 20.227], [3.382, 8.154, 18.215], [0.191, 3.772, 16.734], [0.001, 9.388, 22.85], [-0.005, 0.253, 24.325], [8.752, 6.805, 23.97], [0.128, 8.589, 18.93], [6.999, 4.14, 22.867], [1.869, 9.622, 18.64], [3.497, 2.695, 24.386], [0.004, 7.951, 24.384], [4.524, 7.577, 14.875], [6.712, 1.54, 19.84], [1.947, 10.279, 12.397], [8.833, 2.646, 15.832], [4.376, 4.937, 11.993], [6.932, 5.727, 11.892], [8.722, 5.096, 14.808], [8.904, 4.513, 18.682], [6.792, 3.4, 16.806], [1.564, -0.128, 15.484], [8.781, 2.04, 18.517], [10.117, 8.536, 16.871], [2.036, 3.697, 15.019], [5.535, 1.462, 13.189], [6.876, 8.021, 18.406], [1.44, 1.743, 18.552], [4.936, 9.378, 18.669], [9.065, 6.202, 12.504], [9.92, 5.988, 16.978]]}, "notes_on_the_results": {"known_limit": "Where our DFT code holds a lanthanide's 4f shell in the core, it uses pslibrary's PAW files with an added f projector. That projector was set by agreement with VASP, so a repeat in VASP isn't wholly independent. "}, "run_times": ["melt and quench of 2 cells with the learned potential PET-MAD, 64 runs (163 atoms): 4,009 to 5,451 s each on 4 vCPUs (AMD EPYC).", "r²SCAN relaxation in our DFT code, 128 runs (163 atoms): 138 to 1,197 s each on 16 vCPUs (AMD EPYC, Intel Xeon).", "HSE06 single point in our DFT code, 4 runs (163 atoms): 580 to 788 s each on 16 vCPUs (AMD EPYC)."]}